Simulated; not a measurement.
{"formula": "Ca3SiO", "space_group": "Imma", "property": "point defect", "of": {"defect": "Si vacancy"}, "method": {"name": "HSE06 supercell at one k-point, with the atoms held where r²SCAN left them after a search in PBEsol, and corrected for its size", "program": "VASP 6.6.1, with our DFT code for the band gap and the permittivities, and pydefect 0.10.1 for the correction", "known_error": "Seven anion vacancies' levels were 0.5 eV from measured ones on average."}, "notes": ["Charges from +4 to +2 were calculated, in a supercell of 60 atoms whose images lie 11.5 Å apart. There, at one mean-value k-point, away from Γ, VASP relaxed five defect structures with PBEsol, and then, with r²SCAN, the best at each charge that the defect held. A relaxation stops, often at its first step in the second functional, once it is predicted to gain under 4 meV more in the first or 8 meV in the second, and that gain is counted. One that runs out of steps may have up to 50 meV left. The size correction (after Kumagai and Oba) uses a static permittivity of 28 to 32 by axis, from our DFT code's perturbation theory with r²SCAN. That functional gives this crystal a direct gap of only 0.30 eV, so the permittivity is a rough one, from a coarse k-mesh that avoids the points of high symmetry.", "A shallow level's depth isn't the hybrid's own, since the model takes its mass and permittivity from the study in r²SCAN.", "The remaining notes are on the crystal's structure and ground state.", "A measured crystal that otherwise matches it is reported with a distortion to a lower symmetry, which the calculated one lacks."], "caution": "Some of these results are doubtful; see the notes after them.", "structure": {"cell": {"a": 6.636, "b": 9.387, "c": 6.659}, "sites": [["Ca", "4e", 0, 0.25, 0.0361], ["Ca", "8g", 0.25, 0.5184, 0.25], ["Si", "4e", 0, 0.25, 0.501], ["O", "4a", 0, 0, 0]], "relaxed_in": "r²SCAN", "starting_structure": "a calculated one from the Materials Project"}, "values": {"host_band_gap_eV": 0.59, "stable_charges": [2, 1, 0], "further_charges_may_be_stable": true, "transition_levels": [{"charges": "+2/+1", "above_valence_band_eV": 0.58, "below_conduction_band_eV": 0.01, "kind": "shallow donor"}, {"charges": "+1/0", "above_valence_band_eV": 0.59, "below_conduction_band_eV": 0.0, "kind": "shallow donor"}]}, "ground_state": {"method": "r²SCAN", "program": "our DFT code", "energy_above_hull_meV_per_atom": 0, "magnetic_order": "none"}, "notes_on_the_results": {"notes": ["VASP then ran HSE06 on two of the defect's structures and on the perfect cell, with the atoms held. Those are the states that were stable in r²SCAN or might become so, and the hybrid hasn't tested any other charge. The valence-band top is the perfect cell's highest level, moved by r²SCAN's step from its k-point to the true top, and the gap of 0.6 eV is HSE06's by our DFT code.", "As the Fermi level rises through the gap, the defect's charge goes from +2 to +1, then 0. (+2/+1) is shallow: no supercell had that charge, and a hydrogen-like model with a calculated band mass of 0.17 free-electron masses binds it by roughly 0.01 eV. (+1/0) is shallow: no supercell had that charge, and a hydrogen-like model with a calculated band mass of 0.17 free-electron masses binds it by under 0.01 eV. No negative state was found to be stable in the gap.", "Counting from the valence-band top, the study from r²SCAN's energies, in the same gap, has (+2/+1) shallow, about 0.01 eV from the conduction-band bottom by a hydrogen-like model; (+1/0) shallow, under 0.01 eV from the conduction-band bottom by a hydrogen-like model.", "At a charge of +2, its 12 nearest Ca (at first 3.10 to 3.56 Å away) move about 0.1 Å outwards.", "No run was made at a charge of +1 and 0, so a deeper state there isn't ruled out. No run was made at a negative charge, since the search stops where PBEsol shows no level of the defect's own for more electrons, so such a state isn't ruled out.", "The remaining notes are on the crystal's structure and ground state.", "In r²SCAN, a gap as narrow as this crystal's is often half the real one, or less."]}, "run_times": {"this_property": ["Our DFT code, r²SCAN single point (10 atoms, 48 k-points): 4 s on 4 vCPUs (AMD EPYC).", "Our DFT code, HSE06 single point (10 atoms, 4×4×4 k-mesh): 19 s on 16 vCPUs (AMD EPYC).", "Our DFT code, r²SCAN single point with band energies (10 atoms, 108 k-points, bands at 4 k-points): 10 s on 4 vCPUs (AMD EPYC).", "Our DFT code, r²SCAN DFPT permittivity and Born charges with their ground state (10 atoms, 48 k-points): 64 s on 16 vCPUs (AMD EPYC).", "Our DFT code, r²SCAN DFPT Γ-point phonons with their ground state (10 atoms, 48 k-points): 5.3 min on 16 vCPUs (AMD EPYC).", "pydefect, finite-size charge corrections, 10 runs: 2 to 6 s each on 4 vCPUs (AMD EPYC), summing to 26 s.", "Its runs, timed or not, include those on the perfect crystal, and the semilocal search for the defect's structures."]}}